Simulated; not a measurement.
{"formula": "MgZnPdF6", "space_group": "P-31c", "property": "lattice thermal conductivity", "of": {"temperature_K": 600}, "method": {"name": "the phonons' Boltzmann equation with three-phonon, four-phonon and isotope scattering but none by spins, and wave-like tunnelling between branches, on forces from r²SCAN", "program": "The DFT code, phono3py 4.13 and FourPhonon 1.3, with our own scripts for the force constants", "known_error": "In our tests near 300 K, some in PBEsol, crystals that were too anharmonic for this method or had imaginary modes came out at 0.3 to 4 times the measured value."}, "notes": ["Mg and Zn are ordered here on sites with like surroundings, over which a real sample may mix them at random. The conductivity is the ordered model's. Scattering by disorder is left out, so the disordered alloy's may be several times lower, above all where it mixes unlike masses.", "The forces are those of the antiferromagnetic state that was calculated, at 0 K. Heat that the spins carry is left out, and so is their scattering of phonons. That scattering would lower the lattice's part, above all where the spins are disordered. In our test at 300 K, MnF₂, MnO and MnTe, and NiO and Fe₂O₃ with a U, came out at 0.7 to 1.4 times their measured conductivities, but Cr₂O₃ at 3.4 times.", "Wavevectors q are in the reciprocal axes of the conventional cell.", "The remaining notes are on the crystal's structure and ground state.", "r²SCAN can choose the wrong magnetic order, or give one to a crystal that really has none."], "caution": "Some of these results are doubtful; see the notes after them.", "values": {"conductivity_W_per_m_K": null}, "structure": {"cell": {"a": 5.219, "c": 9.154}, "sites": [["Mg", "2c", "1/3", "2/3", 0.25], ["Zn", "2d", "2/3", "1/3", 0.25], ["Pd", "2b", 0, 0, 0], ["F", "12i", 0.0061, 0.3524, 0.1341]], "relaxed_in": "r²SCAN", "starting_structure": "a calculated one from the Alexandria database"}, "ground_state": {"method": "r²SCAN", "program": "dft", "energy_above_hull_meV_per_atom": 30, "magnetic_order": "antiferromagnetic"}, "notes_on_the_results": {"notes": ["The conductivity isn't settled, since in displacements as large as thermal motion's at 600 K the cubic forces are 31.3% of the harmonic ones, and we trust force constants of the lattice at rest only up to 30%. Its phonons' widths are on average 5.0% of their frequencies. The fitted force constants give no imaginary phonon.", "The solution itself came to 3.21 W/(m K), as a mean over directions. That and the figures below may be far off, and count as no values. In our tests, crystals that were too anharmonic mostly came out at 0.4 to 0.9 times their measured conductivities, but CuI at 4 times. The force constants were fitted to the forces in 78 randomly displaced supercells, with Born charges found by perturbation theory with PBEsol+U, on the crystal as relaxed in that, with a U of 3.5 eV on Pd.", "By direction, the solution came to 3.41 W/(m K) in the plane of a and b, and 2.81 along c.", "The heat capacity is 3.31 MJ/(m³ K). In displacements as large as classical thermal motion's, the cubic forces are 31% of the harmonic ones. The strongest bonds set that figure, which says little of a loosely held atom. Over all the modes, most of which carry little heat, the phonons' widths are on average 5.0% of their frequencies. Four-phonon collisions make 12% of the scattering of those that carry the heat.", "Half of the heat is carried by phonons below 60 cm⁻¹, and nine tenths below 144, in a spectrum that reaches 533. Half is carried by free paths of over 17 nm, in modes that hold 0.81% of the heat capacity. Half is carried by phonons that are faster than 2.6 km/s, and half by those that live longer than 4.9 ps. These medians follow whichever modes still carry the heat, so more scattering can raise them.", "By frequency, in steps of 25 cm⁻¹ from zero, the shares of the heat are 6, 35, 23, 17, 5, 4, 3, 1 and 1%, with 5% above 225. By branch, counted from the lowest at each wavevector, the first 6 carry 27, 20, 24, 7, 5 and 2%, and the other 48 together 15%.", "These are the 8 modes with the largest shares of the heat on this mesh of 405 wavevectors, each with its number of equivalent wavevectors, its frequency, speed and lifetime, and their joint share: branch 3 at q = (1/9, 0, 0), ×6, 47 cm⁻¹, 5.6 km/s, 11 ps, 6.9%; branch 1 at q = (1/9, 0, 1/5), ×12, 26 cm⁻¹, 2.6 km/s, 31 ps, 6.8%; branch 3 at q = (1/9, 0, 1/5), ×12, 62 cm⁻¹, 5.4 km/s, 4.9 ps, 4.7%; branch 2 at q = (1/9, 0, 1/5), ×12, 32 cm⁻¹, 3.3 km/s, 12 ps, 4.2%; branch 2 at q = (1/9, 0, 0), ×6, 28 cm⁻¹, 3.4 km/s, 17 ps, 3.8%; branch 1 at q = (1/9, 0, 0), ×6, 21 cm⁻¹, 2.5 km/s, 28 ps, 3.6%; branch 3 at q = (0, 0, 1/5), ×2, 33 cm⁻¹, 4.4 km/s, 20 ps, 2.4%; branch 1 at q = (1/9, 0, 2/5), ×12, 39 cm⁻¹, 2.7 km/s, 12 ps, 2.3%. The modes nearest Γ also stand for the longer waves that the mesh misses, so their shares, and those of the lowest frequencies, depend on the mesh.", "It would be 12% higher without four-phonon scattering, the same with one isotope of each element, and the same by relaxation times, which treat every collision as resisting the flow. Tunnelling between modes gives 17% of it, or 0.55 W/(m K), which is left out of the shares of the heat above. Our own correction for the longest sound waves, which phono3py's mesh samples poorly, gives 12% of the conductivity. In grains of 100 nm, whose walls scatter every phonon, it is 2.64 W/(m K), or 82% as much. That includes 0.55 W/(m K) of tunnelling, which was calculated again with the walls' scattering added to the modes' widths. Of the heat in those grains, tunnelling aside, half is carried below 64 cm⁻¹ and nine tenths below 158, and the lowest three branches carry 65%. With tunnelling, the conductivity within such a grain is 2.78 W/(m K) along a, 2.78 along b and 2.35 along c. Tunnelling isn't calculated again for the mean values without four-phonon scattering and with one isotope of each element, but is held at 0.55 W/(m K).", "By the fitted force constants, the lowest optical mode at Γ is 105 cm⁻¹, moving the atoms mostly along c, with 76% of its kinetic energy on Zn and 22% on F; and the lowest mode of the waves that double the cell, at A, is 58 cm⁻¹, moving the atoms mostly perpendicular to c, with 38% of its kinetic energy on F, 32% on Pd and 22% on Zn. A mode can be low because its atoms are heavy, so these shares needn't show which atom is held most loosely.", "At 600 K its phonons are strongly damped. Heat then also shifts their frequencies, which is left out, and can change the value by a third or more.", "A separate calculation of its harmonic spectrum, by frozen waves, found no imaginary mode at its own wavevectors.", "The remaining notes are on the crystal's structure and ground state.", "Without a U, the gap in r²SCAN of a compound with moments on an open d shell can be several times too narrow."]}, "run_times": {"this_property": ["Drawing of randomly displaced supercells: 2 s on 4 vCPUs (Intel Xeon).", "r²SCAN single point, 82 runs (spin-polarised): from 9 s (54 atoms, 6 k-points) to 50 s (90 atoms, 2×2×2 k-mesh) on 16 vCPUs (AMD EPYC), summing to 28 min.", "PBEsol+U single point (18 atoms, 48 k-points, spin-polarised): 9 s on 4 vCPUs (AMD EPYC).", "PBEsol+U single point (18 atoms, 196 k-points, spin-polarised): 9 s on 16 vCPUs (AMD EPYC).", "PBEsol+U relaxation (18 atoms, 48 k-points, spin-polarised, 5 steps): 9 s on 16 vCPUs (AMD EPYC).", "PBEsol+U single point with band energies, 2 runs (18 atoms, 196 k-points, spin-polarised): 12 s (bands at 34 k-points) and 18 s (bands at 73 k-points) on 16 vCPUs (AMD EPYC).", "PBEsol+U DFPT permittivity and Born charges with their ground state (18 atoms, 75 k-points, further k-points of its own for the field's response, spin-polarised): 28 s on 16 vCPUs (AMD EPYC).", "phono3py and FourPhonon, phonon Boltzmann transport with three-phonon scattering and randomly sampled four-phonon processes, after a fit of force constants to given forces (18 atoms, 405 three-phonon q-points): 3.5 min on 16 vCPUs (AMD EPYC).", "Together these used 8.7 vCPU-hours."]}}